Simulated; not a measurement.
{"material": "amorphous SiO₂/largely crystalline HfO₂ with an oxide layer of 75% Tb and 25% P", "family": "dipole layers between amorphous silica and largely crystalline hafnia", "design": {"dopant": "Tb", "codopant": "P", "share": 25}, "added_cations_1e14_per_cm2": {"P": 1.81, "Tb": 5.44}, "method": "Learned potentials made this structure. NEP89 quenched the two films, and PET-MAD relaxed them, and then, with every mass set to 25 u, melted the middle of the stack at 5000 K, held it at 3200 K for 4.5 ps, cooled it to 1400 K in 9 ps and then to 100 K, and relaxed it. r²SCAN in our DFT code at 500 eV (PAW, Γ point, dipole correction) then relaxed it for up to 12 steps, towards 0.12 eV/Å. Atoms tagged 0 stayed where the potentials put them, and those tagged 2 moved as one body. The undoped stacks' and crystalline oxides' values were calculated beforehand in our DFT code, with the same PAW files. A threshold shift is the vacuum step of a blank, which is the same stack with a layer of HfO₂, less this stack's. The learned potential is poor for open 4f shells, so it melted Y in place of Tb, and only the DFT relaxation tells the two apart. There Tb is trivalent, with its 4f electrons held in the core, so their levels are left out of the gap. In trials with P alone, no chain of bonds joined the silica to the hafnia in 3 of 16 cells. The shift of such a cell is that of two separate faces with the oxide between them, and not of a bonded gate stack.", "check_against_measurements": "This method missed its check: for six elements, differences between mean shifts were 0.32 V off, where 0.25 was allowed and predicting no change gives 0.44. That supports a large change's direction, and not its size. The other quantities are unchecked. No measured shift was compared for P. No measured shift was compared for Tb.", "limits": "There is no silicon channel, gate metal or fixed charge, and the layer was put at the interface by hand. The potentials have no explicit long-range electrostatics. PET-MAD's energies favour large dipoles more than r²SCAN's do, so it probably exaggerates differences between layers. The slab's free faces can set its gap. The melt's height is fixed by an assumed volume for each oxide, which the added thickness mostly repeats.", "note": "This is one small glass. Its step scatters from glass to glass by 0.6 to 1.2 V, depending on the layer, so only the mean of many is a prediction. A state's shares are as our DFT code divides it among the atoms, and another division would give other shares.", "caution": "Some of these results are doubtful; see the notes after them.", "zero_of_the_shifts": "The blank only adds HfO₂ to HfO₂, which should shift nothing, yet its vacuum step lies 0.26 ± 0.05 V from that of the stack with no layer, for an unknown cause. So the zero of these shifts is unsure by about that much, and those from the blank were mostly more negative than the measured ones.", "threshold_shift_of_all_cells_V": {"mean": -0.314, "standard_error": 0.079, "cells": 126, "mean_from_the_stack_with_no_layer": -0.048}, "r2SCAN": {"vacuum_step_hafnia_less_silica_eV": 0.073, "slab_gap_eV": 3.667, "highest_filled_state_shares": {"O": 0.95, "Si": 0.0, "Hf": 0.05, "Tb": 0.0, "P": 0.0}, "lowest_empty_state_shares": {"O": 0.67, "Si": 0.18, "Hf": 0.04, "Tb": 0.11, "P": 0.0}, "threshold_shift_V": -1.666, "largest_force_left_eV_per_angstrom": 0.113, "dopants": {"P": {"effective_coordination_number": 3.98, "oxygen_bond_angstrom": 1.537, "share_of_its_oxygens_on_Si": 0.0, "share_of_its_oxygens_on_Hf": 0.5}, "Tb": {"effective_coordination_number": 5.31, "oxygen_bond_angstrom": 2.278, "share_of_its_oxygens_on_Si": 0.35, "share_of_its_oxygens_on_Hf": 0.54}}, "Si_O_Si_bridges": 44, "oxygens_on_one_Si": 8, "O_O_bonds": 0}, "structure_from_the_learned_potentials": {"cell_angstrom": [10.5, 10.5, 29.0], "elements": "O O O Si O Si O Si O O O Si Si O Si O Si O O Si O O O Si Si O O O Si Si O Si O Si O Si O Si O Si O O Si O Si O O O O Si O O O O O O O O O O Si O Si O Si O O O O O Si O O O O O Hf O Hf Hf Hf Hf O O O O Hf O O Hf O O Hf O O Hf O O Hf O O O Hf O O O O Hf O Hf Hf O O O Hf O Hf O Hf O Hf O O Hf O O O O O O O O O O Hf Hf O Hf O Hf O O Hf O Tb O Tb O O O O Tb Tb O O O O Tb Tb O O P P O O O", "tags": "0001011001011100000101101101110001101010100110110100101011000011010100011111211122112121222222122211211121212212221112121112222121121121221221121111111111111111111111", "positions_angstrom": [[5.747, 2.725, 7.517], [1.735, 3.892, 5.548], [0.318, 4.396, 7.695], [6.35, 2.998, 9.006], [6.294, 5.914, 7.377], [5.104, 4.163, 11.528], [1.924, 4.344, 9.775], [0.259, 4.372, 6.068], [9.318, 0.576, 5.287], [8.798, 6.092, 12.055], [5.131, 6.697, 5.281], [0.938, 9.449, 11.882], [0.603, 5.056, 9.13], [2.103, 2.729, 11.859], [8.843, 1.992, 5.947], [10.344, 5.91, 5.664], [7.461, 5.685, 8.479], [9.013, 8.357, 5.927], [1.593, 8.544, 7.651], [6.44, 9.19, 11.076], [6.5, 4.325, 5.326], [5.522, 8.867, 9.794], [0.861, 0.514, 12.353], [5.953, 2.95, 5.928], [1.48, 8.155, 9.22], [6.827, 7.855, 11.969], [3.918, 0.04, 8.514], [9.888, 4.689, 10.158], [9.844, 4.849, 11.782], [4.207, 8.927, 8.869], [9.634, 3.344, 5.457], [9.035, 6.769, 6.129], [1.346, 0.962, 8.319], [2.191, 4.229, 11.36], [5.232, 2.89, 12.476], [6.416, 5.857, 5.748], [0.69, 9.126, 10.276], [2.049, 9.017, 6.168], [7.016, 1.747, 9.793], [10.226, 0.905, 8.35], [7.286, 6.49, 9.851], [4.352, 7.884, 7.62], [3.193, 3.701, 6.276], [0.866, 6.657, 9.222], [7.304, 6.382, 11.459], [0.735, 9.336, 5.311], [3.015, 8.254, 9.743], [6.244, 5.252, 11.905], [9.304, 1.963, 7.516], [8.171, 0.945, 10.64], [8.743, 6.346, 7.701], [9.842, 10.011, 7.623], [9.49, 3.626, 12.679], [4.4, 3.028, 5.363], [10.452, 8.496, 12.766], [3.531, 5.275, 6.758], [5.218, 3.68, 9.97], [3.628, 4.89, 11.748], [7.236, 1.981, 5.612], [2.794, 10.474, 6.276], [9.833, 9.723, 6.023], [7.792, 6.409, 5.173], [1.928, 1.615, 13.06], [7.984, 1.284, 12.266], [3.943, 6.858, 6.384], [9.617, 1.084, 9.884], [7.516, 4.09, 8.796], [2.39, 8.839, 12.323], [2.828, 7.73, 5.57], [3.059, 2.506, 7.399], [2.815, 0.906, 7.628], [7.809, 9.858, 10.554], [7.625, 9.719, 16.119], [4.586, 8.802, 17.16], [7.62, 4.996, 16.448], [9.294, 7.852, 20.206], [0.544, 5.531, 23.396], [0.647, 3.381, 18.1], [6.137, 1.397, 13.333], [6.237, 3.326, 16.424], [2.295, 8.195, 22.292], [7.543, 5.532, 23.396], [7.379, 3.266, 18.196], [9.152, 2.31, 16.448], [7.545, 6.784, 21.813], [5.477, 0.153, 14.857], [9.293, 8.195, 22.294], [5.73, 2.588, 20.219], [7.542, 4.06, 22.009], [5.791, 2.944, 22.298], [0.543, 9.31, 22.009], [9.292, 4.384, 23.824], [7.545, 0.279, 23.402], [7.541, 1.533, 21.821], [4.638, 4.361, 16.022], [0.544, 0.278, 23.403], [5.798, 9.632, 23.824], [2.294, 4.382, 23.826], [3.993, 1.822, 19.371], [3.892, 3.764, 18.566], [7.546, 9.313, 22.005], [10.343, 0.302, 18.491], [7.48, 6.662, 19.732], [6.93, 7.016, 17.765], [5.788, 1.576, 23.775], [3.497, 7.542, 14.457], [2.292, 6.824, 23.764], [0.649, 6.926, 19.701], [5.793, 6.827, 23.766], [4.042, 5.531, 23.394], [3.99, 5.261, 19.884], [4.04, 4.058, 22.006], [9.291, 9.63, 23.827], [9.295, 1.574, 23.775], [0.737, 1.846, 19.37], [7.03, 2.46, 14.751], [5.84, 10.348, 16.92], [2.291, 1.572, 23.777], [9.099, 0.401, 16.986], [5.791, 4.386, 23.82], [9.265, 4.068, 17.805], [1.963, 5.498, 19.969], [2.427, 1.484, 18.075], [2.291, 2.941, 22.301], [0.543, 6.783, 21.811], [4.044, 6.784, 21.811], [2.296, 9.629, 23.822], [6.011, 5.382, 20.02], [9.296, 6.825, 23.768], [7.426, 0.481, 18.273], [3.988, 6.675, 18.501], [0.543, 1.531, 21.819], [3.315, 0.908, 13.404], [2.253, 8.275, 20.071], [9.291, 2.944, 22.3], [4.163, 8.58, 19.232], [4.04, 1.532, 21.819], [5.796, 8.195, 22.292], [8.694, 7.199, 15.998], [4.046, 0.279, 23.402], [4.048, 9.311, 22.008], [2.36, 2.562, 20.324], [7.475, 1.886, 19.655], [0.543, 4.058, 22.009], [1.762, 7.028, 13.385], [2.155, 5.588, 16.126], [9.521, 2.133, 14.229], [5.68, 10.136, 12.152], [4.766, 10.499, 19.077], [5.864, 8.11, 20.157], [1.017, 5.221, 12.1], [2.618, 3.308, 16.845], [9.09, 8.674, 14.539], [10.265, 5.097, 16.299], [0.532, 7.227, 15.145], [9.882, 0.036, 15.118], [1.232, 2.321, 14.336], [4.115, 9.433, 13.621], [4.271, 6.632, 16.297], [6.291, 6.841, 15.359], [0.744, 7.064, 17.632], [0.761, 6.249, 16.344], [7.38, 6.544, 16.375], [9.322, 2.663, 19.975], [9.167, 5.548, 19.107], [5.17, 1.784, 17.142]]}, "structure_after_r2SCAN": {"cell_angstrom": [10.5, 10.5, 29.0], "elements": "O O O Si O Si O Si O O O Si Si O Si O Si O O Si O O O Si Si O O O Si Si O Si O Si O Si O Si O Si O O Si O Si O O O O Si O O O O O O O O O O Si O Si O Si O O O O O Si O O O O O Hf O Hf Hf Hf Hf O O O O Hf O O Hf O O Hf O O Hf O O Hf O O O Hf O O O O Hf O Hf Hf O O O Hf O Hf O Hf O Hf O O Hf O O O O O O O O O O Hf Hf O Hf O Hf O O Hf O Tb O Tb O O O O Tb Tb O O O O Tb Tb O O P P O O O", "tags": "0001011001011100000101101101110001101010100110110100101011000011010100011111211122112121222222122211211121212212221112121112222121121121221221121111111111111111111111", "positions_angstrom": [[5.747, 2.725, 7.517], [1.735, 3.892, 5.548], [0.318, 4.396, 7.695], [6.337, 3.013, 9.003], [6.294, 5.914, 7.377], [5.043, 4.176, 11.494], [1.879, 4.257, 9.714], [0.259, 4.372, 6.068], [9.318, 0.576, 5.287], [8.732, 5.899, 12.119], [5.131, 6.697, 5.281], [0.914, 9.342, 11.832], [0.587, 5.054, 9.124], [2.158, 2.539, 11.704], [8.843, 1.992, 5.947], [10.344, 5.91, 5.664], [7.461, 5.685, 8.479], [9.013, 8.357, 5.927], [1.593, 8.544, 7.651], [6.508, 9.117, 10.943], [6.5, 4.325, 5.326], [5.562, 8.734, 9.706], [0.865, 0.41, 12.344], [5.953, 2.95, 5.928], [1.503, 8.148, 9.209], [6.983, 7.869, 11.931], [3.918, 0.04, 8.514], [9.829, 4.729, 10.092], [9.783, 4.678, 11.723], [4.214, 8.92, 8.861], [9.634, 3.344, 5.457], [9.035, 6.769, 6.129], [1.346, 0.962, 8.319], [2.135, 4.058, 11.284], [5.244, 2.9, 12.404], [6.416, 5.857, 5.748], [0.738, 9.186, 10.186], [2.049, 9.017, 6.168], [6.987, 1.729, 9.734], [10.226, 0.905, 8.35], [7.321, 6.464, 9.863], [4.352, 7.884, 7.62], [3.193, 3.701, 6.276], [0.914, 6.641, 9.243], [7.296, 6.332, 11.472], [0.735, 9.336, 5.311], [3.039, 8.224, 9.735], [6.098, 5.342, 11.861], [9.304, 1.963, 7.516], [8.151, 0.882, 10.523], [8.743, 6.346, 7.701], [9.842, 10.011, 7.623], [9.449, 3.346, 12.436], [4.4, 3.028, 5.363], [10.401, 8.291, 12.473], [3.531, 5.275, 6.758], [5.191, 3.711, 9.93], [3.519, 4.823, 11.711], [7.236, 1.981, 5.612], [2.794, 10.474, 6.276], [9.833, 9.723, 6.023], [7.792, 6.409, 5.173], [2.027, 1.468, 12.949], [7.954, 1.103, 12.13], [3.943, 6.858, 6.384], [9.625, 1.089, 9.864], [7.516, 4.09, 8.796], [2.377, 8.784, 12.289], [2.828, 7.73, 5.57], [3.059, 2.506, 7.399], [2.815, 0.906, 7.628], [7.815, 9.803, 10.313], [7.676, 9.211, 15.808], [4.691, 8.427, 16.583], [7.956, 4.532, 15.797], [9.402, 7.463, 19.626], [0.683, 5.123, 22.816], [0.836, 3.002, 17.627], [6.084, 1.281, 13.126], [6.354, 3.029, 16.099], [2.434, 7.788, 21.712], [7.682, 5.124, 22.816], [7.546, 3.039, 17.78], [9.31, 1.804, 16.16], [7.684, 6.376, 21.233], [5.609, -0.024, 14.611], [9.432, 7.787, 21.715], [5.847, 2.206, 19.656], [7.681, 3.652, 21.429], [5.93, 2.536, 21.718], [0.682, 8.902, 21.429], [9.431, 3.976, 23.244], [7.684, -0.129, 22.822], [7.68, 1.125, 21.241], [4.819, 4.012, 15.457], [0.683, -0.13, 22.823], [5.937, 9.224, 23.244], [2.433, 3.974, 23.246], [4.15, 1.45, 18.74], [4.043, 3.408, 17.952], [7.685, 8.905, 21.425], [10.575, -0.186, 18.022], [7.554, 6.257, 19.173], [6.799, 6.268, 17.141], [5.928, 1.168, 23.195], [3.891, 7.183, 13.923], [2.431, 6.416, 23.184], [0.735, 6.499, 19.142], [5.932, 6.419, 23.186], [4.181, 5.124, 22.814], [4.085, 4.842, 19.325], [4.179, 3.65, 21.426], [9.43, 9.222, 23.247], [9.434, 1.166, 23.195], [0.905, 1.416, 18.854], [7.189, 2.159, 14.489], [5.971, 9.977, 16.594], [2.43, 1.164, 23.197], [9.24, -0.126, 16.609], [5.93, 3.978, 23.24], [9.477, 3.671, 17.316], [2.086, 5.091, 19.424], [2.563, 1.103, 17.465], [2.43, 2.533, 21.721], [0.682, 6.375, 21.231], [4.183, 6.376, 21.231], [2.435, 9.222, 23.242], [6.122, 4.99, 19.541], [9.435, 6.417, 23.188], [7.593, 0.089, 17.893], [4.108, 6.273, 17.936], [0.682, 1.124, 21.239], [3.454, 0.831, 13.26], [2.371, 7.866, 19.512], [9.43, 2.536, 21.72], [4.243, 8.146, 18.684], [4.18, 1.125, 21.239], [5.935, 7.788, 21.712], [8.957, 6.833, 15.965], [4.185, -0.129, 22.822], [4.187, 8.904, 21.428], [2.531, 2.179, 19.729], [7.626, 1.573, 19.15], [0.682, 3.65, 21.429], [2.03, 6.75, 13.06], [2.377, 5.367, 15.396], [9.547, 1.721, 13.933], [5.659, 10.058, 11.939], [4.859, 10.07, 18.525], [6.015, 7.716, 19.536], [0.946, 4.974, 12.042], [2.599, 2.96, 16.24], [8.955, 8.136, 14.18], [10.574, 4.66, 15.807], [0.57, 6.879, 14.646], [9.824, -0.422, 14.686], [1.348, 2.168, 14.237], [4.2, 9.255, 13.504], [4.638, 6.24, 15.766], [6.834, 6.518, 14.675], [1.024, 6.667, 17.098], [0.964, 5.9, 15.794], [7.667, 6.061, 15.879], [9.509, 2.279, 19.415], [9.346, 5.191, 18.558], [5.384, 1.446, 16.822]]}, "notes_on_the_results": {"known_limit": "Where our DFT code holds a lanthanide's 4f shell in the core, it uses pslibrary's PAW files with an added f projector. That projector was set by agreement with VASP, so a repeat in VASP isn't wholly independent. "}, "run_times": ["melt and quench of 2 cells with the learned potential PET-MAD, 64 runs (166 atoms): 2,420 to 5,360 s each on 4 vCPUs (AMD EPYC, Intel Xeon).", "r²SCAN relaxation in our DFT code, 128 runs (166 atoms): 146 to 1,028 s each on 16 vCPUs (AMD EPYC, Intel Xeon).", "HSE06 single point in our DFT code, 4 runs (166 atoms): 544 to 955 s each on 16 vCPUs (AMD EPYC, Intel Xeon)."]}